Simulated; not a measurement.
{"formula": "NiPdPtCu", "space_group": "P4mm", "property": "Bader charges", "method": {"name": "r²SCAN, with Bader's analysis of the density", "program": "our DFT code", "known_error": "In our tests on over 100 crystals, our DFT code's and VASP's mean charges of an element differed by 0.01 e in the median, and by about 0.3 e at most, in perchlorates, where our DFT code's match a calculation with all the electrons."}, "notes": ["A Bader charge is not an oxidation state: in a salt it's usually smaller, and in an alloy it also counts how the atoms share the space.", "Our own script averages the atoms' charges, and gives any maximum of the density on a bond between two like atoms of a non-metal or metalloid to those atoms.", "Electrons between the atoms, as in an electride, count as an atom's unless the density has a maximum there.", "The values leave out spin–orbit coupling.", "The remaining notes are on the crystal's structure and ground state.", "r²SCAN can give a metal moments that are too large, or that the real one lacks, and can choose the wrong order."], "structure": {"cell": {"a": 2.746, "c": 7.009}, "sites": [["Ni", "1a", 0, 0, 0], ["Pd", "1b", 0.5, 0.5, 0.2461], ["Pt", "1b", 0.5, 0.5, 0.756], ["Cu", "1a", 0, 0, 0.5001]], "relaxed_in": "r²SCAN", "starting_structure": "a calculated one from the Alexandria database"}, "values": {"mean_charges_e": {"Ni": 0.41, "Pd": -0.27, "Pt": -0.43, "Cu": 0.3}, "mean_basin_volumes_Å3": {"Ni": 10.1, "Pd": 15.4, "Pt": 16.6, "Cu": 10.7}}, "ground_state": {"method": "r²SCAN", "program": "our DFT code", "energy_above_hull_meV_per_atom": 30, "magnetic_order": "ferromagnetic"}, "run_times": {"this_property": ["Our DFT code, r²SCAN single point with Bader charges (4 atoms, 3,888 k-points, spin-polarised): 2.5 min on 4 vCPUs (AMD EPYC)."]}}